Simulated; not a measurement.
{"formula": "Mg2MnIrO6", "space_group": "R3", "property": "magnetic ground state among collinear orders", "method": {"name": "r²SCAN+U (U = 1.7 eV on Mn)", "program": "The DFT code, and the DFT code for spin–orbit coupling, in r²SCAN's locally collinear form", "known_error": "On oxides and halides with a U in our tests, it told rightly whether a magnet has a net moment or is an antiferromagnet in 158 of 184, missed measured ordered moments by 0.3 μB on average, and gave an order to 10 of 11 that really have none. Its competing phases and elements may have used any of our builds. Put on one zero, their energies agreed within 0.13 meV per atom in nine of ten, but about one magnetic run in fifty ended in another state."}, "notes": ["The moments are spins alone, and a site's is that within a sphere whose radius is about 0.4 of its atom's shortest bond. That holds only a third to three quarters of a 4d or 5d ion's spin.", "A label such as O1 counts that element's sites, in the structure's order.", "The values with spin–orbit coupling rest on a further run, with no atom moved and the spins started along c. All the others leave it out.", "The polarisation is averaged over about 0.1 eV.", "The magnetic orders were compared without spin–orbit coupling, which is strong on Ir, and can change which is lowest."], "caution": "Some of these results are doubtful; see the notes after them.", "values": {"magnetic_order": "ferrimagnetic", "kind_of_order_is_decided_in_this_method": true, "net_moment_μB_per_formula_unit": 2.0, "magnetisation_T": 0.23, "site_moments_μB": {"Mn": 3.16, "Ir": -0.64, "O1": -0.14, "O2": -0.08}, "spin_polarisation_at_fermi_level_percent": 100, "whole_band_gap_of_the_insulating_spin_eV": 2.5, "with_spin_orbit": {"sizes_of_spin_moments_μB": {"Mn": 3.13, "Ir": 0.53}, "net_spin_moment_μB_per_formula_unit": 2.23}, "without_it_on_the_same_k_points": {"sizes_of_spin_moments_μB": {"Mn": 3.16, "Ir": 0.65}, "net_spin_moment_μB_per_formula_unit": 2.0}, "list_of_orders": [{"order": "parallel spins on Mn with Ir opposed", "energy_meV_per_magnetic_atom": 0}, {"order": "spins opposed in 2/3 of the Mn–Mn pairs at 5.07 Å and 2/3 at 5.39 Å (0.5 μB on Ir)", "energy_meV_per_magnetic_atom": 40}, {"order": "spins opposed in 1/3 of the Mn–Mn pairs at 5.07 Å and 2/3 at 5.39 Å", "energy_meV_per_magnetic_atom": 47}, {"order": "spins opposed in none of the Mn–Mn pairs at 5.07 Å and all at 5.39 Å (0.5 μB on Ir)", "energy_meV_per_magnetic_atom": 48}]}, "structure": {"cell": {"a": 5.074, "c": 13.585}, "sites": [["Mg", "3a", 0, 0, 0], ["Mg", "3a", 0, 0, 0.4983], ["Mn", "3a", 0, 0, 0.206], ["Ir", "3a", 0, 0, 0.7029], ["O", "9b", 0.0422, 0.3539, 0.7757], ["O", "9b", 0.0403, 0.6878, 0.2749]], "relaxed_in": "r²SCAN+U (U = 1.7 eV on Mn)", "starting_structure": "a calculated one from the Alexandria database"}, "ground_state": {"method": "r²SCAN+U", "program": "The DFT code, and the DFT code for spin–orbit coupling, in r²SCAN's locally collinear form", "energy_above_hull_meV_per_atom": 96}, "notes_on_the_results": {"notes": ["By their coarse meshes of k-points, the list's energies can be several meV off.", "Spins are opposed in all of the Ir–Mn pairs at 3.68 Å and in all at 3.73 Å.", "This is the lowest state found from 13 collinear starts. The list's distances and energies, per Mn or Ir atom, are from rougher runs with fewer k-points, on the structure relaxed from parallel spins. With the two compared states relaxed and with the full k-points, the best other state whose large spins aren't parallel lies 27 meV per Mn or Ir atom higher. The list leaves out further states, from +62 up.", "The electrons with a U may settle in several states, and this is the lowest that a search found in this cell.", "It is a half-metal, with its gap in the minority spin.", "The crystal comes out as a metal with its U, which suits insulators: a U favours moments, and an order of charges or orbitals that would open a gap can be missed.", "Spin–orbit coupling takes the ground state's density of states at the Fermi level from 0.27 to 0.21 per eV per atom.", "That build's U acts on slightly different orbitals, and its runs started from the ground state's moments, but not from its filling of the orbitals. Of the runs with and without the coupling, the DFT code warned, as it usually does for a metal with a U, that a state with another order of spins, orbitals or charges may be lower and have a gap.", "With spin–orbit coupling, Ir's spin density can point many ways within each atom, and r²SCAN has no unique form for that. The run with it takes the locally collinear form, which follows the spin's direction at each point. The gap and Ir's spin can depend strongly on that choice, and on the code. The projected form, which is the DFT code's default and takes only the spin along one axis, tends to give narrower gaps, and the multicollinear form wider ones. None is known to be the most accurate.", "The integral of the spin density's size, whatever its direction, is 5.06 μB per formula unit with the coupling and 5.31 without it."]}}